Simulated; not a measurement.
{"formula": "Y4GaSi3", "space_group": "Pmm2", "property": "electric field gradients and quadrupole couplings", "method": {"name": "r²SCAN", "program": "dft", "known_error": "In our tests on 74 crystals, none a known magnet or with a U, 83 quadrupole couplings lay typically 10% from the measured ones, but small ones can be far off, and in four salts with nearly degenerate d orbitals Fe's Mössbauer splittings were mostly 1.6 to 3 times too large."}, "notes": ["The gradients are for atoms at rest. Vzz is the tensor's principal value of largest size. A coupling is the size of eQVzz/h, for the isotope's tabulated quadrupole moment Q (Stone, IAEA, INDC(NDS)-0833, 2021). A site's number counts its element's sites in the structure's order.", "The gradients are those of the magnetic state, whose order, uneven filling of the orbitals or slight distortion can give a site a gradient or an asymmetry that the structure's symmetry forbids. Where it makes a site's atoms differ, the largest is given. An NQR line leaves out the hyperfine field of that order, which would split it."], "caution": "Some of these results are doubtful; see the notes after them.", "structure": {"cell": {"a": 3.892, "b": 4.291, "c": 10.659}, "sites": [["Y", "1a", 0, 0, 0], ["Y", "1b", 0, 0.5, 0.4951], ["Y", "1c", 0.5, 0, 0.2781], ["Y", "1d", 0.5, 0.5, 0.7798], ["Ga", "1a", 0, 0, 0.7125], ["Si", "1b", 0, 0.5, 0.2139], ["Si", "1c", 0.5, 0, 0.5617], ["Si", "1d", 0.5, 0.5, 0.0648]], "relaxed_in": "r²SCAN", "starting_structure": "a calculated one from the Alexandria database"}, "values": {"sites": {"Y1": {"Vzz_1e21_V_per_m2": null}, "Y2": {"Vzz_1e21_V_per_m2": -1.77, "asymmetry": 0.66}, "Y3": {"Vzz_1e21_V_per_m2": null}, "Y4": {"Vzz_1e21_V_per_m2": -4.04, "asymmetry": 0.13}, "Ga": {"Vzz_1e21_V_per_m2": -4.62, "asymmetry": 0.73, "Vzz_axis": "along b", "isotope": "69Ga", "quadrupole_coupling_size_MHz": 19.1, "highest_NQR_line_MHz": 10.4}, "Si1": {"Vzz_1e21_V_per_m2": -2.75, "asymmetry": 0.69}, "Si2": {"Vzz_1e21_V_per_m2": -1.91, "asymmetry": 0.25}, "Si3": {"Vzz_1e21_V_per_m2": -2.78, "asymmetry": 0.69}}}, "ground_state": {"method": "r²SCAN", "program": "dft", "energy_above_hull_meV_per_atom": 4, "magnetic_order": "ferrimagnetic", "kind_of_order_is_decided_in_this_method": false}, "notes_on_the_results": {"notes": ["In 10²¹ V/m², Vzz comes out as +0.69 (asymmetry 0.12) at Y1 and +0.54 (asymmetry 0.72) at Y3. That isn't given as a value, since it changes much with the k-points.", "By Löwdin's projections, Ga's p orbital along the axis of Vzz holds 0.97 electrons, and the two across it 0.80 each on average. These counts move charge from anions to cations, so they compare only between sites with like neighbours, and to about 0.03 electron. In our tests an imbalance of under 0.2 electron followed the gradient poorly.", "At Y2, Y4, Si1, Si2 and Si3, a coarser mesh of k-points may change the gradient by up to a quarter, or by 0.04 × 10²¹ V/m² where it is small.", "The remaining notes are on the crystal's structure and ground state.", "The magnetic order is undecided, since the lowest states are too close to rank with confidence. DFT often gives a metal weak moments that the real one lacks, so this one's may not be real."]}, "run_times": {"this_property": ["r²SCAN single point with electric field gradients, 2 runs (8 atoms, spin-polarised): 2.0 min (1,080 k-points) and 2.5 min (2,240 k-points) on 16 vCPUs (AMD EPYC).", "r²SCAN single point (8 atoms, 528 k-points, spin-polarised): 48 s on 16 vCPUs (AMD EPYC).", "Together these used 84 vCPU-minutes."]}}